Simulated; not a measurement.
{"material": "amorphous Al₀.₆La₀.₄O₁.₅ on 4H-SiC", "family": "amorphous insulators on GaN and silicon carbide", "design": {"channel": "4H-SiC", "host": "Al", "guest": "La", "share": 0.4, "nitrogen": 0}, "what": "one cell of amorphous Al₀.₆La₀.₄O₁.₅", "formula": "Al25La17O63", "method": "Quenched from the melt with the learned potential PET-MAD, which also gave the vibrations, and relaxed with its cell in r²SCAN (our DFT code). The gap with vibrations is from one snapshot, so its difference from the gap at rest is noisy. A gap is at Γ. It passes over one filled level for every 20 anions, and up to as many empty ones that are spread over fewer than ten atoms. The optical permittivity is from r²SCAN in VASP.", "check_against_measurements": {"summary": "Barriers for holes were compared with 18 photoemission values from three groups, mostly of simple oxides on GaN. A change of insulator within one group's values was 0.63 eV off, against 1.03 eV for predicting no change, but among the metal oxides alone it was hardly better than predicting no change. Barriers for electrons failed the same check (1.6 eV off, no better than no change), and oxynitrides, the interface's own dipole and the other properties are unchecked.", "properties": {"barrier for holes": {"bar": "missed, with an error in a change of 0.63 eV, where 0.5 was allowed and predicting no change gives 1.03", "least_change_taken_as_resolved": "0.65 eV"}}, "failed": {"barrier for electrons": "an error in a change of 1.63 eV, against a bar of 0.50 and 1.60 for predicting no change"}}, "known_limit": "Against 12 measured cases on GaN and SiC, ten of this method's conduction edges were within about 0.8 eV, as often high as low. MgO's was about 3 eV too low, and that of an oxide of Al and Ti 1.5 eV too high. So a change in the barrier for electrons between insulators was no better than predicting none.", "caveats": ["By our own rule, a cell is partly crystallised if its cations' strongest Bragg peak is over half a perfect crystal's. Glassy ones have 0.15 to 0.4 of it, and some lie between.", "The hybrid's gaps of these glasses can miss those of real films by about 2 eV either way. Silica's is 9.9 eV against a measured 8.9 (Afanas'ev and Stesmans, 2000), and MgO's barriers on GaN are 2.3 eV for holes and 0.1 for electrons, against a measured 1.2 and 2.8 (Supardan and colleagues, 2019)."], "quench_ps": 14.4, "partly_crystallised": false, "density_g_cm3": 4.39, "optical_permittivity_zz": 3.21, "gap_ev": {"r2scan": 4.397, "hse06": 5.468, "dielectric_dependent_pbe0": 6.781, "dielectric_dependent_pbe0_with_vibrations": 6.621}, "cations": {"Al": {"anions_around": 4.08, "median_bond_angstrom": 1.766}, "La": {"anions_around": 7.0, "median_bond_angstrom": 2.534}}, "largest_force_left_ev_angstrom": 0.031, "structure_from_learned_potential": {"lattice_angstrom": [[11.56, 0.0, 0.0], [0.0, 11.56, 0.0], [0.0, 0.0, 11.56]], "sites_fractional": [["O", 0.1496, 0.8862, 0.4452], ["Al", 0.4314, 0.9138, 0.7795], ["Al", 0.1418, 0.2111, 0.0835], ["La", 0.4921, 0.6151, 0.9232], ["Al", 0.0237, 0.9693, 0.4721], ["Al", 0.6881, 0.3457, 0.4546], ["O", 0.8065, 0.1423, 0.2023], ["O", 0.4074, 0.2588, 0.1798], ["O", 0.1473, 0.7809, 0.08], ["O", 0.8663, 0.2118, 0.6412], ["O", 0.9294, 0.5167, 0.0245], ["O", 0.7704, 0.9405, 0.9406], ["La", 0.8855, 0.543, 0.4669], ["La", 0.3391, 0.9621, 0.4555], ["O", 0.9303, 0.338, 0.1648], ["La", 0.976, 0.9613, 0.9714], ["Al", 0.9395, 0.6096, 0.9045], ["La", 0.2849, 0.3554, 0.8548], ["Al", 0.9347, 0.0802, 0.6845], ["Al", 0.6155, 0.4397, 0.6751], ["O", 0.1208, 0.3462, 0.0098], ["O", 0.3369, 0.9572, 0.8953], ["O", 0.6195, 0.3005, 0.096], ["O", 0.3074, 0.7167, 0.2739], ["O", 0.1658, 0.2368, 0.2329], ["Al", 0.7178, 0.2068, 0.6592], ["Al", 0.2853, 0.7905, 0.1424], ["O", 0.6816, 0.0996, 0.7543], ["O", 0.0741, 0.6191, 0.8431], ["La", 0.2006, 0.0726, 0.7706], ["O", 0.0105, 0.1341, 0.0796], ["O", 0.3869, 0.7338, 0.0378], ["La", 0.3993, 0.6179, 0.6207], ["O", 0.5024, 0.0681, 0.0594], ["O", 0.7065, 0.4579, 0.5537], ["Al", 0.4824, 0.3676, 0.1019], ["O", 0.3349, 0.1634, 0.4101], ["Al", 0.7615, 0.7866, 0.9391], ["La", 0.4255, 0.2225, 0.5953], ["O", 0.9573, 0.8436, 0.5274], ["O", 0.2308, 0.2632, 0.6533], ["O", 0.685, 0.3279, 0.7528], ["O", 0.8126, 0.2441, 0.9612], ["La", 0.552, 0.8691, 0.1034], ["Al", 0.7103, 0.9515, 0.7933], ["O", 0.0625, 0.3789, 0.4641], ["O", 0.8366, 0.553, 0.8081], ["O", 0.2271, 0.5041, 0.5753], ["O", 0.5856, 0.356, 0.3457], ["Al", 0.8801, 0.2119, 0.0894], ["La", 0.5899, 0.1905, 0.9105], ["O", 0.6057, 0.5787, 0.7379], ["O", 0.997, 0.1279, 0.8156], ["O", 0.9384, 0.0359, 0.367], ["La", 0.904, 0.3347, 0.8141], ["Al", 0.0889, 0.7626, 0.519], ["O", 0.9218, 0.8988, 0.1655], ["Al", 0.3515, 0.0336, 0.0291], ["Al", 0.8455, 0.9982, 0.2476], ["O", 0.4536, 0.5742, 0.4106], ["O", 0.049, 0.6584, 0.4149], ["O", 0.815, 0.3596, 0.3727], ["Al", 0.6242, 0.8977, 0.3746], ["O", 0.9017, 0.742, 0.9717], ["O", 0.6996, 0.9522, 0.2511], ["O", 0.1064, 0.9129, 0.8332], ["O", 0.4727, 0.4114, 0.6388], ["O", 0.1553, 0.7056, 0.6415], ["O", 0.408, 0.7612, 0.7749], ["O", 0.5647, 0.9386, 0.8388], ["Al", 0.3046, 0.2537, 0.2936], ["La", 0.2068, 0.5426, 0.3615], ["Al", 0.1468, 0.3736, 0.5912], ["La", 0.7453, 0.4517, 0.1857], ["O", 0.0509, 0.0618, 0.5876], ["O", 0.2458, 0.1406, 0.0], ["O", 0.6503, 0.7159, 0.0121], ["O", 0.416, 0.212, 0.8032], ["O", 0.3697, 0.9971, 0.6601], ["O", 0.5081, 0.4954, 0.1803], ["O", 0.4436, 0.4114, 0.9626], ["O", 0.4014, 0.7769, 0.493], ["O", 0.5485, 0.7878, 0.2951], ["Al", 0.7448, 0.6441, 0.7284], ["Al", 0.4349, 0.7145, 0.3591], ["Al", 0.4727, 0.4547, 0.3234], ["La", 0.9809, 0.7078, 0.1849], ["O", 0.7307, 0.7827, 0.7892], ["O", 0.3383, 0.9346, 0.1467], ["O", 0.2883, 0.5526, 0.7969], ["O", 0.8372, 0.9554, 0.6909], ["O", 0.0942, 0.5263, 0.1992], ["O", 0.07, 0.4285, 0.7133], ["Al", 0.1487, 0.5666, 0.7148], ["Al", 0.8177, 0.8378, 0.5845], ["O", 0.811, 0.6834, 0.5995], ["O", 0.3357, 0.3921, 0.3462], ["Al", 0.0329, 0.4348, 0.0983], ["La", 0.9801, 0.2401, 0.3479], ["La", 0.219, 0.7608, 0.8792], ["La", 0.581, 0.151, 0.2478], ["O", 0.8319, 0.594, 0.2816], ["O", 0.5226, 0.0112, 0.3828], ["O", 0.7078, 0.8739, 0.4927], ["O", 0.642, 0.2233, 0.5309]]}, "structure_after_r2scan": {"lattice_angstrom": [[11.509, -0.136, -0.121], [-0.136, 12.028, 0.378], [-0.121, 0.378, 11.064]], "sites_fractional": [["O", 0.1416, 0.8885, 0.4517], ["Al", 0.4352, 0.9174, 0.7711], ["Al", 0.1466, 0.1991, 0.0921], ["La", 0.4759, 0.6147, 0.9446], ["Al", 0.019, 0.9629, 0.4903], ["Al", 0.6719, 0.3484, 0.4472], ["O", 0.809, 0.1386, 0.2169], ["O", 0.3923, 0.2624, 0.1669], ["O", 0.1416, 0.8078, 0.0704], ["O", 0.868, 0.2197, 0.624], ["O", 0.9405, 0.4756, 0.0021], ["O", 0.7817, 0.9214, 0.9361], ["La", 0.876, 0.5373, 0.458], ["La", 0.3379, 0.9575, 0.4449], ["O", 0.9535, 0.3256, 0.1816], ["La", 0.9901, 0.9644, 0.9771], ["Al", 0.9415, 0.5948, 0.9012], ["La", 0.2946, 0.3542, 0.8509], ["Al", 0.9331, 0.0915, 0.6818], ["Al", 0.6094, 0.4433, 0.6742], ["O", 0.1417, 0.3372, 0.0203], ["O", 0.3508, 0.9608, 0.8948], ["O", 0.6175, 0.3111, 0.1161], ["O", 0.2902, 0.7265, 0.2771], ["O", 0.1625, 0.2105, 0.2505], ["Al", 0.7218, 0.2172, 0.6638], ["Al", 0.2819, 0.8056, 0.1387], ["O", 0.7031, 0.1228, 0.7863], ["O", 0.077, 0.6217, 0.8439], ["La", 0.2073, 0.0809, 0.7663], ["O", 0.0096, 0.1322, 0.0757], ["O", 0.3786, 0.744, 0.0392], ["La", 0.4042, 0.6267, 0.6265], ["O", 0.5078, 0.077, 0.0587], ["O", 0.6922, 0.4582, 0.5412], ["Al", 0.4799, 0.3712, 0.1058], ["O", 0.3697, 0.1583, 0.3972], ["Al", 0.768, 0.7757, 0.9218], ["La", 0.422, 0.2346, 0.5871], ["O", 0.9624, 0.8395, 0.5657], ["O", 0.225, 0.2675, 0.6473], ["O", 0.6899, 0.3346, 0.7499], ["O", 0.8097, 0.2679, 0.9859], ["La", 0.5642, 0.8763, 0.0837], ["Al", 0.719, 0.9781, 0.7954], ["O", 0.0482, 0.3893, 0.4714], ["O", 0.8425, 0.5401, 0.7956], ["O", 0.2258, 0.5076, 0.5834], ["O", 0.5503, 0.3557, 0.3553], ["Al", 0.8899, 0.2094, 0.1059], ["La", 0.5907, 0.222, 0.9218], ["O", 0.6061, 0.5767, 0.7336], ["O", 0.997, 0.1336, 0.8172], ["O", 0.9281, 0.0253, 0.3813], ["La", 0.9113, 0.3351, 0.8239], ["Al", 0.0842, 0.7614, 0.5241], ["O", 0.9204, 0.8999, 0.1735], ["Al", 0.3573, 0.0371, 0.0279], ["Al", 0.842, 0.994, 0.2535], ["O", 0.43, 0.5764, 0.4033], ["O", 0.0418, 0.6667, 0.4137], ["O", 0.7988, 0.3529, 0.3636], ["Al", 0.6235, 0.8844, 0.3718], ["O", 0.8946, 0.7096, 0.9786], ["O", 0.6961, 0.9474, 0.2421], ["O", 0.107, 0.9226, 0.8216], ["O", 0.4637, 0.4134, 0.6472], ["O", 0.1695, 0.7013, 0.6419], ["O", 0.4038, 0.7707, 0.7715], ["O", 0.5781, 0.9315, 0.8142], ["Al", 0.3018, 0.2534, 0.2937], ["La", 0.1999, 0.5472, 0.3632], ["Al", 0.1423, 0.382, 0.598], ["La", 0.7765, 0.4358, 0.1557], ["O", 0.0481, 0.0744, 0.5812], ["O", 0.2388, 0.1268, 0.0], ["O", 0.6426, 0.7203, 0.9917], ["O", 0.4131, 0.2089, 0.8052], ["O", 0.3661, 0.0032, 0.65], ["O", 0.472, 0.4999, 0.1683], ["O", 0.4655, 0.4039, 0.9495], ["O", 0.4117, 0.7794, 0.4877], ["O", 0.5479, 0.7826, 0.2833], ["Al", 0.7493, 0.6309, 0.7138], ["Al", 0.4282, 0.7172, 0.3508], ["Al", 0.4503, 0.4592, 0.3232], ["La", 0.9841, 0.7172, 0.1905], ["O", 0.7643, 0.7688, 0.7619], ["O", 0.3456, 0.9386, 0.1534], ["O", 0.2961, 0.5557, 0.8127], ["O", 0.8315, 0.9745, 0.6854], ["O", 0.0983, 0.5319, 0.186], ["O", 0.0835, 0.4261, 0.7352], ["Al", 0.157, 0.5654, 0.7249], ["Al", 0.8133, 0.8269, 0.6054], ["O", 0.8098, 0.6713, 0.5755], ["O", 0.315, 0.3864, 0.3511], ["Al", 0.0519, 0.4234, 0.1005], ["La", 0.9633, 0.2283, 0.3872], ["La", 0.2139, 0.7708, 0.8654], ["La", 0.5645, 0.1477, 0.2643], ["O", 0.8395, 0.5838, 0.2586], ["O", 0.525, 0.9926, 0.3823], ["O", 0.7107, 0.8648, 0.496], ["O", 0.6351, 0.2239, 0.534]]}, "run_times": ["r²SCAN and HSE06 on the channel's crystal in our DFT code (8 atoms): 8 s on 16 vCPUs (Intel Xeon).", "melt, quench and vibrations of the glass with PET-MAD, 6 runs (105 atoms): 1,071 to 1,302 s each on 4 vCPUs (Intel Xeon).", "r²SCAN relaxation of the glass in our DFT code, 6 runs (105 atoms): 210 to 512 s each on 16 vCPUs (AMD EPYC, Intel Xeon).", "levels of the glass in our DFT code, once with HSE06 and twice with dielectric-dependent PBE0, 6 runs (105 atoms): 208 to 375 s each on 16 vCPUs (AMD EPYC).", "melt and quench of the insulator on the channel with PET-MAD, 10 runs (280 atoms): 1,265 to 1,733 s each on 16 vCPUs (AMD EPYC).", "r²SCAN relaxation of the stack in our DFT code, 10 runs (376 atoms): 306 to 637 s each on 16 vCPUs (Intel Xeon)."]}